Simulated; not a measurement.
{"formula": "NpNiSi3", "space_group": "I4mm", "property": "optical response and colour of a metal", "method": {"name": "r²SCAN", "program": "dft", "known_error": "In our tests on 21 metals, its reflectance near 633 nm missed the measured one by 4 percentage points in the median, but by 19 to 28 in copper, TiN and AuAl₂, and in an earlier test by 38 in VN."}, "notes": ["The spectrum is that of independent particles, without local fields or spin–orbit coupling. The free electrons' damping isn't calculated, but taken as 0.1 eV. The transitions between bands are smeared by 0.1 eV, and their lifetimes, which would smooth peaks and dips, are left out.", "A reflectance is a flat surface's at normal incidence, and the colour is that of its mirror reflection in daylight. They and ε are means over polarisations. The film is free-standing and has that mean ε, and the sunlight is AM1.5G. The sphere is far smaller than the wavelength, and a value for a range is a mean over photon energy.", "The lowest plasmon is taken as the first energy at which ε₁ rises through zero with an ε₂ under 2, or under 5 if that zero is sharp. The strongest peak of energy loss can lie far higher. Over 8 eV ε₁ often grazes zero, so the plasmon can be many eV wide, and another zero could have counted. Its energy hasn't been tested against measurement.", "The remaining notes are on the crystal's structure and ground state.", "A partly filled 5f shell has several states in r²SCAN, and a calculation can end in one that is up to 0.1 eV per atom above the lowest, with another gap and another ranking of the magnetic orders. In our tests, r²SCAN's volumes for metals with moments on uranium, plutonium or americium ran from 6% too small to 15% too large.", "The ground state's moments on neptunium are the spins alone, without the orbital moments that spin–orbit coupling brings. The real moments on neptunium, and their order, may be quite different, and in many such metals they vanish.", "DFT can miss strong correlation in the 5f bands of neptunium, so the real states at the Fermi level may be quite different.", "r²SCAN can give a metal moments that are too large, or that the real one lacks, and can choose the wrong order."], "caution": "Some of these results are doubtful; see the notes after them.", "values": {"unscreened_plasma_energy_of_free_electrons_eV": 3.99, "least_unscreened_plasma_energy_over_polarisations_eV": 2.52, "polarisation_of_plasmon_and_onset": "across c", "lowest_plasmon_eV": 17.16, "interband_onset_eV": null, "reflectance_percent": {"450 nm": 53, "550 nm": 53, "633 nm": 54, "650 nm": 53}, "permittivity_at_633_nm": {"ε1": 7.1, "ε2": 25}, "interband_ε2": {"0.5 eV": 42, "0.75 eV": 39, "1 eV": 33, "1.25 eV": 29, "1.5 eV": 26, "2 eV": 25, "3 eV": 20, "5 eV": 12}, "colour_CIELAB": {"L*": 78, "a*": 1, "b*": 0, "C*": 1}, "sunlight_absorbed_by_an_opaque_piece_percent": 44, "daylight_through_a_10_nm_film_percent": 19, "width_of_hyperbolic_range_eV": 0.0, "absorption_of_a_small_sphere_in_water_um2_per_um3": {"400 to 700 nm": 11, "700 to 1350 nm": 4.5}, "mean_interband_ε2_from_800_to_2500_nm": 34}, "structure": {"cell": {"a": 4.115, "c": 9.321}, "sites": [["Np", "2a", 0, 0, 0], ["Ni", "2a", 0, 0, 0.3464], ["Si", "2a", 0, 0, 0.5875], ["Si", "4b", 0, 0.5, 0.2422]], "relaxed_in": "r²SCAN", "starting_structure": "a calculated one from the Open Quantum Materials Database"}, "ground_state": {"method": "r²SCAN", "program": "dft", "energy_above_hull_meV_per_atom": 5, "magnetic_order": "ferromagnetic", "kind_of_order_is_decided_in_this_method": false}, "notes_on_the_results": {"notes": ["The free electrons' plasma energy is 3.99 eV (4.6 across c and 2.5 along c). The plasmon is given for light polarised across c, where the crystal conducts best. That polarisation's ε₁ first rises through zero at 1.08 eV, but with an ε₂ of 33 that is too damped to count as a plasmon. The lowest zero that is sharp, or has little loss, is the plasmon at 17.16 eV.", "For light polarised across c, the ε₂ of the transitions between bands is already over 1 at 0.3 eV, the lowest energy that is looked at, so no onset is given. A clear window, in which it stays under 1 just above the plasmon, is looked for only where the plasmon lies under 5 eV.", "The absorption of a small sphere of it in water has no strong, clear peak between 0.5 and 5 eV, but rises to 46 μm² per μm³ by 5 eV. The sphere's plasmon needs ε₁ near −3.5 and a small ε₂.", "From 2.85 eV to 4.61 eV, ε₁ is negative for one polarisation and positive for another, and that is the widest of several such stretches. But to count as hyperbolic it has to be larger in size than ε₂ in both, and no such range is 0.05 eV wide. Within that stretch it comes nearest at 4.20 eV, where ε is −2.9 + 14i across c and 3.0 + 14i along c.", "These are the figures of the magnetic order that is given, and can change much with that order. The plasma energy and colour can be far off if the moments are false. Correlation, which makes the electrons of a narrow f band heavier, is left out, so the real plasma energies are probably lower. Its magnetic order, with its orbitals, has less symmetry than the structure, and so adds to any difference between polarisations. Domains, or warmth, would average that part out. r²SCAN misplaces the f levels of Np, so the transitions from or to them are unreliable.", "The remaining notes are on the crystal's structure and ground state.", "The magnetic order is undecided, since an order that lay near or below parallel spins in rougher runs has no final run on this structure.", "A distortion to a lower symmetry strains the crystal by up to 0.3% and shifts atoms by up to 0.03 Å, which is averaged out in the structure that is given."]}, "run_times": {"this_property": ["r²SCAN single point with independent-particle optics (5 atoms, 1,152 k-points, 42 empty bands, k·p interpolation between the k-points, spin-polarised): 20 min on 16 vCPUs (Intel Xeon)."]}}